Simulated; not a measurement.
{"formula": "Tl2BrF3", "space_group": "C2/m", "property": "orbital make-up of the electronic states", "method": {"name": "r²SCAN+rVV10, with Löwdin's projections of the states", "program": "our DFT code", "known_error": "In our tests on 61 crystals, our DFT code and VASP agreed within 0.05 eV on a centre and 1 point on a share nine times in ten, but another choice of orbitals often changes a share by 10 to 60% of itself, and typically moves a centre by 0.1 eV, or by 0.3 for an early metal's d and 0.7 for a metal's p."}, "notes": ["Our DFT code projects the states on free atoms' orbitals, made orthogonal by Löwdin's method, and our own script averages over energy, so counts and shares are approximate.", "A shell's centre is the mean energy of the middle 80% of its filled states, over all its element's atoms, and its marks are the means around their 10% and 90% points. Its count includes its share of the bonds, so a formally empty shell has one too.", "What a shell has below the lowest energy that is counted, as in the 2s bands of N, O and F, is left out, so its count can be short.", "Energies are from the valence-band top, and states are counted down to −12 eV, or −17 for Tl 6s. A shell may have gaps between its marks, so its centre is a mean and needn't be a level. Weight in a distant band can pull a mark far out, and the centre too.", "The shares of the highest filled and the lowest empty state are means over any states that are degenerate with them. Those within 0.3 eV can differ, since a flatter band nearby can outweigh that state.", "The rest of the states lies in shells that aren't named, such as most elements' outer s, or in no orbital, as between the atoms.", "These states are calculated without spin–orbit coupling, which would split Br 4p and Tl 6p.", "The remaining notes are on the crystal's structure and ground state.", "The gap of a halide in r²SCAN+rVV10 is typically 25 to 35% too narrow, by our tests."], "structure": {"cell": {"a": 16.909, "b": 4.37, "c": 8.083, "beta": 120.25}, "sites": [["Tl", "4i", 0.1199, 0, 0.1951], ["Tl", "4i", 0.3831, 0, 0.1863], ["Br", "4i", 0.1689, 0, 0.5484], ["F", "4i", 0.0265, 0, 0.8719], ["F", "4i", 0.2073, 0, 0.0737], ["F", "4i", 0.3947, 0, 0.8667]], "relaxed_in": "r²SCAN+rVV10", "starting_structure": "a calculated one from the Alexandria database"}, "values": {"filled_shells": {"Tl 6s": {"electrons_per_atom": 1.3, "centre_eV": -3.07, "lower_mark_eV": -6.2, "upper_mark_eV": -0.2}, "Tl 6p": {"electrons_per_atom": 0.6, "centre_eV": -3.04, "lower_mark_eV": -4.5, "upper_mark_eV": -1.2}, "Br 4p": {"electrons_per_atom": 5.2, "centre_eV": -1.26, "lower_mark_eV": -3.5, "upper_mark_eV": -0.3}, "F 2p": {"electrons_per_atom": 5.6, "centre_eV": -2.94, "lower_mark_eV": -5.1, "upper_mark_eV": -1.7}}, "shares_within_0.3_eV_of_the_valence_band_top_percent": {"Br 4p": 44, "Tl 6s": 36, "F 2p": 17, "Tl 6p": 2, "the rest": 1}, "shares_within_0.3_eV_of_the_conduction_band_bottom_percent": {"Tl 6s": 43, "Br 4p": 19, "F 2p": 18, "Tl 6p": 12, "the rest": 8}, "shares_of_the_highest_filled_state_percent": {"Br 4p": 46, "Tl 6s": 31, "F 2p": 19, "Tl 6p": 2, "the rest": 1}, "shares_of_the_lowest_empty_state_percent": {"Tl 6s": 41, "Br 4p": 18, "F 2p": 17, "Tl 6p": 14, "the rest": 9}}, "ground_state": {"method": "r²SCAN+rVV10", "program": "our DFT code", "energy_above_hull_meV_per_atom": 7, "magnetic_order": "none"}, "run_times": {"this_property": ["Our DFT code, r²SCAN+rVV10 single point with density of states (12 atoms, 144 k-points, 1,352-point k-mesh for the density of states): 59 s on 16 vCPUs (Intel Xeon)."]}}